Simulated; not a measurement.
{"formula": "Ba2ScTaO6", "space_group": "Fm-3m", "property": "point defect", "of": {"defect": "Sc on Ta's site"}, "method": {"name": "r²SCAN supercell at one k-point, searched from several starting structures in PBEsol, corrected for its size, and set against HSE06's band edges", "program": "VASP 6.6.1, with our DFT code for the band edges and the permittivity, and pydefect 0.10.1 for the correction"}, "notes": ["Where Sc has a partly filled d or f shell, its levels are less sure, since r²SCAN misplaces such a shell.", "The remaining notes are on the crystal's structure and ground state.", "In a wide-gap oxide of Ti, V, Nb, Ta, Mo or W, the gap in r²SCAN is typically 0 to 15% below the measured edge of absorption, by our tests."], "caution": "Some of these results are doubtful; see the notes after them.", "structure": {"cell": {"a": 8.237}, "sites": [["Ba", "8c", 0.25, 0.25, 0.25], ["Sc", "4a", 0, 0, 0], ["Ta", "4b", 0.5, 0.5, 0.5], ["O", "24e", 0.2574, 0, 0]], "relaxed_in": "r²SCAN", "starting_structure": "a calculated one from the Materials Project"}, "values": {"host_band_gap_eV": 4.66, "stable_charges": [0, -1, -2], "further_charges_may_be_stable": true, "transition_levels": [{"charges": "0/-1", "above_valence_band_eV": null, "below_conduction_band_eV": null}, {"charges": "-1/-2", "above_valence_band_eV": 0.9, "below_conduction_band_eV": 3.76}], "formation_energy_with_fermi_level_at_valence_band_top_eV": {"0": 2.13, "-1": 2.46, "-2": 3.36}, "formation_energy_with_fermi_level_in_mid_gap_eV": -1.3, "growth_for_these_energies": {"favours_the_defect": "most", "chemical_potentials_from_elements_at_0_K_eV": {"Sc": -8.24, "Ta": -11.18}, "in_equilibrium_with": ["O₂ gas at 1000 K and 1 bar", "solid Ba₃Sc₄O₉ (structure by analogy)", "solid Ba₃Sc₂O₆ from OQMD"]}, "opposite_growth": {"chemical_potentials_from_elements_at_0_K_eV": {"Sc": -3.18, "Ta": 0.0}, "in_equilibrium_with": ["elemental Ta", "solid Ba₅Ta₄O₁₅ from the Materials Project"], "adds_to_formation_energy_eV": 6.12}, "unpaired_electrons": {"0": 0, "-1": 1, "-2": 0}}, "ground_state": {"method": "r²SCAN", "program": "our DFT code", "energy_above_hull_meV_per_atom": 0, "magnetic_order": "none"}, "notes_on_the_results": {"notes": ["Charges from +2 to −2 were calculated, in a supercell of 60 atoms whose images lie 10.1 Å apart. There, at one mean-value k-point, away from Γ, VASP relaxed 16 defect structures with PBEsol, and then, with r²SCAN, the best at each charge that the defect held. A relaxation stops, often at its first step in the second functional, once it is predicted to gain under 4 meV more in the first or 8 meV in the second, and that gain is counted. One that runs out of steps may have up to 50 meV left. The size correction (after Kumagai and Oba) uses a static permittivity of 38.", "Aligned by the mean electrostatic potential, HSE06's valence-band top lies 0.72 eV below r²SCAN's, and its conduction-band bottom 0.35 eV above r²SCAN's, whose gap is 3.59 eV with the supercell's settings. These values leave out spin–orbit coupling, which narrows the ground state's gap by 0.07 eV. Unless it is said below, a deep level stays put while those edges move, so its depth changes by that edge's shift.", "It isn't clear whether one of its orbitals shifts with a band edge from r²SCAN to HSE06, which leaves its donor level (between 4.15 and 4.66 eV below the conduction-band bottom) and its acceptor level unsettled.", "At a charge of −2, it has 6 O at 2.10 Å, where Ta had 6 O at 2.00 Å. At a charge of −1, with one unpaired electron and 54% of the atoms' spin on six O, it has 6 O at 2.10 Å, where Ta had 6 O at 2.00 Å. At a charge of 0, it has 6 O at 1.97 to 2.11 Å, where Ta had 6 O at 2.00 Å, and 2 O atoms have moved 0.7 to 0.8 Å off their sites, and two O have formed a bond of 1.53 Å.", "The following capture's numbers are only for information, and aren't settled, since its level may in truth be shallow. At a charge of −1 the defect can capture an electron from the conduction-band bottom, which frees 3.75 eV. The atoms then move, by 1.1 amu^½ Å in mass-weighted distance, and give 0.47 eV to phonons, so the emission peaks at 3.28 eV. Of that relaxation, 0.37 eV is the correction for the cell's size, mostly for the ions' polarisation beyond it. The motion and its forces are only those within the cell. By the forces that set off that motion, the phonons' mean energy is 60 meV, and so the Huang–Rhys factor is 7.8. That makes the band 0.40 eV wide at half its height in the cold, and 0.44 eV at 300 K. The two states' parabolas cross 5.7 eV up, which is the classical barrier to capture without light. Any error in HSE06's gap passes into these energies.", "These numbers aren't settled, and are only for information. With the Fermi level at the valence-band top, the formation energy came out at 2.15 eV at a charge of +1. Counted from the valence-band top, the runs put the level (0/−1) at 0.33 eV.", "O₂ is taken as no richer than at 1000 K and 1 bar, and all else is at 0 K. With the Fermi level less than 2.98 eV below the conduction-band bottom its energy is below zero, so it would form until it had pushed the Fermi level back.", "The depth of the level (−1/−2) is nearly all the valence-band top's move to HSE06's and the size correction, so it may in truth be shallow. This Sc has no valence electron left to give once the defect's charge is −2, so at 0 the further holes are on the host's atoms. Only the nearest neighbours are listed, so longer bonds may be left out. In such a compound of Ta, HSE06's gap may be too wide as well as too narrow, and the levels' depths err with it. The edges' error also passes into the formation energies of charged states, and of those with a shallow or localised carrier."], "on_the_method": {"known_error": "This sort of defect wasn't checked systematically, but donors' levels deeper than 0.1 eV were 0.4 eV from measured ones on average, and anion vacancies' 0.6 eV; formation energies were 0.5 eV off for Schottky and Frenkel pairs, nearly all in halides, and a like calculation of neutral oxygen vacancies was 0.8 eV off."}}, "run_times": {"this_property": ["Our DFT code, HSE06 single point (10 atoms, 4×4×4 k-mesh): 11 s on 16 vCPUs (AMD EPYC).", "Our DFT code, r²SCAN single point with band energies (10 atoms, 5×5×5 k-mesh, bands at 4 k-points): 7 s on 4 vCPUs (AMD EPYC).", "Our DFT code, r²SCAN DFPT Γ-point phonons, permittivity and Born charges with their ground state (10 atoms, 4×4×4 k-mesh, further k-points of its own for the field's response): 33 s on 4 vCPUs (AMD EPYC).", "pydefect, finite-size charge corrections, 22 runs: 2 to 5 s each on 4 vCPUs (Intel Xeon), summing to 69 s.", "Its runs, timed or not, include those on the perfect crystal, and any on an element, but not those behind its hull of competing phases."]}}